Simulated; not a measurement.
{"what": "The passage of one Rh atom through monolayer 1H-MoS₂ with no defect, at 4% biaxial tension.", "series": ["Metals through monolayer 1H-MoS₂ with no defect, at 4% biaxial tension (the metal changes)", "Rh through monolayer 1H-MoS₂ with no defect, under biaxial tension (the strain changes)"], "method": "Plane-wave PAW DFT in our DFT code, with a smooth cutoff about 450 eV, Gaussian smearing of 0.01 eV, a dipole correction and a search for lower electronic states at each minimum and top. Structures, and every value that names no other method, are from r²SCAN+rVV10 on Γ alone, at its own lattice constant. The values of HSE06+rVV10, rev-vdW-DF2, RPBE are single points at those structures, and not their own minima or saddles. HSE06's rVV10 has our DFT code's own fitted damping. RPBE has no dispersion. Each value under energies includes the change that r²SCAN+rVV10 gave on a Γ-centred 3×3 k-mesh. The periodic cell is neutral, with one guest, and the sheet free-standing, with no substrate, metal film or field. Energies are static, with no zero-point or thermal terms, and with collinear spin and no spin–orbit coupling.", "search": "The learned potential PET-MAD-S 1.6 proposed the structures: it dropped the atom on up to ten spots of each face (or of one, where they're alike) and put it at 16 random places in the sheet, all within 2.5 Å of the cell's middle, and relaxed 11 ways through, of which 1 had its minima relaxed in DFT. The minima and tops given here were then relaxed in r²SCAN+rVV10, with every atom free and the cell fixed, the tops by a climbing elastic band. The atom was also dropped on any of the usual sites that those lacked in r²SCAN+rVV10 itself. The path is the lowest over all those hops, which may be joined through copies by symmetry. Hops that looked far lower than the highest weren't climbed. No path was tried on which the atom stays behind in place of one of the sheet's, so a lower route may exist.", "lab_check": "The barriers are unchecked, as we found no measured one for a metal's passage through a known opening. Against related measurements, mostly on supported sheets or bulk crystals, r²SCAN+rVV10 missed two of our marks. Taking a top under the free atom's energy plus 0.3 eV as passable, it gave 4 of 5 reported outcomes (3 of them inferred with DFT's help), but not the only one that was blocked, Au at bilayer silica. For K on graphene it gave a binding 46% (0.46 eV) stronger, and a height just over 7% lower, than those on graphite, against marks of 25% and 7%. It met our marks on 6 bond lengths in graphene's holes (1.2% off on average; 4 are EXAFS fits of N-doped carbon powders) and on adatoms' sites and magnetism (5 of 6 right, but not Co's site).", "known_errors": "The search can miss a lower path or minimum. A second one, with other random starts and twice the effort, moved 5 of 58 random cases' barriers by over 0.1 eV: one down by 0.4 eV (53%), and four up by 8 to 14%. Another learned potential led DFT to a barrier over 0.1 eV lower in 2 of 27 (by 4 to 5%), and to such a deeper minimum in 1 of 28 (by 7% of its binding). Cells about twice as large moved 10 barriers by 0.05 eV on average (1.5% of their mean, but 45% of the smallest), and their binding energies by up to 7%, though the cases that depend most on the k-mesh weren't among them. In 4 cases VASP, on the same structures, differed by up to 0.02 eV in the barrier (at most 8%) and up to 0.13 eV in the binding energy (29% of that one).", "definitions": "A minimum counts if the guest has pulled none of the sheet's atoms from its place, or else only where no other was found. A landing is the lowest such one that an atom dropped from that side relaxed into, which can lie within the sheet, or at which the proposed paths stopped at over 2.1 Å from the middle on that side, if the way from there has the same top. A barrier is the path's top over that landing, so it leaves out the energy to get away again afterwards. The binding energy is the free atom's and the empty sheet's, less that of the deepest minimum that counts, which needn't lie on the path. A height is over the sheet's middle plane, as that lies about the atom. The solid metal is fcc Rh.", "empty_sheet": {"cell": "Mo27S54", "unstrained_lattice_constant_A": 3.172, "faces_are_alike": true, "widest_straight_channel_radius_to_the_nuclei_A": 1.9, "cell_moment_muB": {"r²SCAN+rVV10": 0.0, "HSE06+rVV10": 0.0, "rev-vdW-DF2": 0.0, "RPBE": 0.0}, "highest_filled_and_lowest_empty_level_from_the_upper_vacuum_eV": {"r²SCAN+rVV10": [-5.91, -5.02], "HSE06+rVV10": [-6.21, -4.96]}}, "free_atom_moment_muB": {"r²SCAN+rVV10": 3.0, "HSE06+rVV10": 3.0, "rev-vdW-DF2": 3.0, "RPBE": 3.0}, "energies": {"barrier_from_above_eV": {"r²SCAN+rVV10": 1.93, "HSE06+rVV10": 1.58, "rev-vdW-DF2": 1.95, "RPBE": 2.29}, "binding_energy_eV": {"r²SCAN+rVV10": 3.22, "HSE06+rVV10": 2.85, "rev-vdW-DF2": 3.56, "RPBE": 2.61}, "top_over_the_free_atom_eV": {"r²SCAN+rVV10": -1.29, "HSE06+rVV10": -1.27, "rev-vdW-DF2": -1.61, "RPBE": -0.32}, "deepest_minimum_over_the_solid_metal_eV": {"r²SCAN+rVV10": 2.57}, "top_over_the_solid_metal_eV": {"r²SCAN+rVV10": 4.5}}, "agreement": {"barrier_from_above": "The 4 functionals span 0.71 eV (37% of r²SCAN+rVV10's value), and agree on the sign.", "binding_energy": "The 4 functionals span 0.95 eV (30% of r²SCAN+rVV10's value), and agree on the sign.", "top_over_the_free_atom": "The 4 functionals span 1.29 eV (100% of r²SCAN+rVV10's value), and agree on the sign."}, "rates": {"about": "log₁₀ of the passages a second of an atom at the upper landing, by Arrhenius's law with an assumed, and not calculated, attempt frequency of 10¹³ per second. It leaves out getting away on the far side, and the atom's leaving by easier ways.", "at_100_C": {"r²SCAN+rVV10": -13.1, "HSE06+rVV10": -8.3, "rev-vdW-DF2": -13.3, "RPBE": -17.9, "spread_in_decades": 9.6}, "at_400_C": {"r²SCAN+rVV10": -1.4, "HSE06+rVV10": 1.2, "rev-vdW-DF2": -1.6, "RPBE": -4.1, "spread_in_decades": 5.3}}, "landing_from_above": {"height_A": 2.64, "nearest_neighbours_A": {"S": [2.26, 2.27, 2.27], "Mo": [2.66]}, "guest_hirshfeld_moment_muB": 0.57, "guest_bader_charge_e": 0.27, "largest_move_of_a_sheet_atom_A": 0.15, "cell_moment_muB": {"r²SCAN+rVV10": 1.0, "HSE06+rVV10": 1.0, "rev-vdW-DF2": 1.0, "RPBE": 1.0}, "highest_filled_and_lowest_empty_level_from_the_upper_vacuum_eV": {"r²SCAN+rVV10": [-5.56, -5.22], "HSE06+rVV10": [-5.82, -4.8]}}, "top_of_the_path": {"height_A": 0.94, "nearest_neighbours_A": {"S": [2.27, 2.27, 2.31, 2.61], "Mo": [2.52, 2.68, 2.81]}, "guest_hirshfeld_moment_muB": 0.06, "guest_bader_charge_e": 0.16, "sheet_bonds_opened": ["Mo–S from 2.44 to 4.28 Å"], "largest_move_of_a_sheet_atom_A": 1.18, "cell_moment_muB": {"r²SCAN+rVV10": 1.0, "HSE06+rVV10": 1.0, "rev-vdW-DF2": 1.0, "RPBE": 1.0}, "highest_filled_and_lowest_empty_level_from_the_upper_vacuum_eV": {"r²SCAN+rVV10": [-5.76, -5.32], "HSE06+rVV10": [-6.13, -5.18]}, "energy_of_bending_the_sheet_alone_eV": 5.34}, "path": {"about": "From above to below, in r²SCAN+rVV10, without the finer mesh. Energies count from the landing from above, and the images' include the smearing's entropy.", "steps": [{"minimum_eV": 0.0, "height_A": 2.64, "nearest_neighbours_A": {"S": [2.26, 2.27, 2.27], "Mo": [2.66]}}, {"hop": "climbed", "top_eV": 0.87, "images_height_A": [2.64, 2.44, 1.95, 1.63, 1.38], "images_eV": [0.0, 0.36, 0.87, 0.7, 0.52], "images_cell_moment_muB": [1.0, 1.0, 1.0, 1.0, 1.0]}, {"minimum_eV": 0.52, "height_A": 1.38, "nearest_neighbours_A": {"Mo": [2.2, 2.83, 2.83], "S": [2.26, 2.26, 2.65]}}, {"hop": "climbed", "top_eV": 1.87, "images_height_A": [1.38, 1.16, 0.94, 0.31, 0.0], "images_eV": [0.52, 1.15, 1.87, 1.23, 0.71], "images_cell_moment_muB": [1.0, 1.0, 1.0, 1.0, 1.0]}, {"minimum_eV": 0.71, "height_A": 0.0, "nearest_neighbours_A": {"S": [2.28, 2.28, 2.44, 2.44], "Mo": [2.4, 2.7, 2.73]}}, {"hop": "a copy of another by symmetry", "top_eV": 1.87, "images_height_A": [-0.0, -0.31, -0.94, -1.16, -1.38], "images_eV": [0.71, 1.23, 1.87, 1.15, 0.52], "images_cell_moment_muB": [1.0, 1.0, 1.0, 1.0, 1.0]}, {"minimum_eV": 0.52, "height_A": -1.38, "nearest_neighbours_A": {"Mo": [2.2, 2.83, 2.83], "S": [2.26, 2.26, 2.65]}}, {"hop": "a copy of another by symmetry", "top_eV": 0.87, "images_height_A": [-1.38, -1.63, -1.95, -2.44, -2.64], "images_eV": [0.52, 0.7, 0.87, 0.36, 0.0], "images_cell_moment_muB": [1.0, 1.0, 1.0, 1.0, 1.0]}, {"minimum_eV": 0.0, "height_A": -2.64, "nearest_neighbours_A": {"S": [2.26, 2.27, 2.27], "Mo": [2.66]}}]}, "structures": {"about": "Cartesian positions in Å, from r²SCAN+rVV10, of the guest and of 24 of the sheet's atoms about its way.", "cell": [[14.847, 8.572, 0.0], [-14.847, 8.572, 0.0], [0.0, 0.0, 17.0]], "empty": ["Mo 3.30 1.90 0.00", "Mo 0.00 1.90 0.00", "S 1.65 0.95 1.52", "S 1.65 0.95 -1.52", "S 0.00 3.81 1.52", "S 0.00 3.81 -1.52", "Mo -3.30 -3.81 0.00", "S -1.65 -4.76 1.52", "S -1.65 -4.76 -1.52", "Mo 0.00 -3.81 0.00", "Mo -1.65 -0.95 0.00", "S 0.00 -1.90 1.52", "S 0.00 -1.90 -1.52", "Mo 1.65 -0.95 0.00", "S 3.30 -1.91 1.52", "S 3.30 -1.91 -1.52", "Mo -4.95 -0.95 0.00", "S -3.30 -1.90 1.52", "S -3.30 -1.90 -1.52", "S -4.95 0.95 1.52", "S -4.95 0.95 -1.52", "Mo -3.30 1.91 0.00", "S -1.65 0.95 1.52", "S -1.65 0.95 -1.52"], "landing_from_above": ["Rh -1.66 -0.95 2.68", "Mo 3.31 1.91 0.00", "Mo 0.03 1.93 -0.01", "S 1.66 0.97 1.52", "S 1.66 0.95 -1.52", "S 0.01 3.83 1.51", "S 0.01 3.83 -1.53", "Mo -3.31 -3.85 -0.01", "S -1.66 -4.78 1.52", "S -1.65 -4.77 -1.52", "Mo 0.00 -3.83 0.02", "Mo -1.67 -0.94 0.02", "S 0.08 -1.95 1.63", "S -0.02 -1.89 -1.47", "Mo 1.66 -0.94 0.01", "S 3.31 -1.90 1.52", "S 3.29 -1.90 -1.52", "Mo -4.97 -0.96 0.02", "S -3.35 -1.96 1.55", "S -3.30 -1.91 -1.49", "S -4.95 0.95 1.52", "S -4.94 0.95 -1.51", "Mo -3.30 1.93 0.02", "S -1.62 1.02 1.55", "S -1.65 0.96 -1.49"], "top_of_the_path": ["Rh -0.52 -0.44 1.10", "Mo 3.30 1.87 0.06", "Mo 0.01 2.11 0.05", "S 1.64 0.92 1.63", "S 1.65 0.87 -1.37", "S 0.01 3.98 1.54", "S 0.04 3.92 -1.54", "Mo -3.39 -3.90 -0.02", "S -1.69 -4.79 1.54", "S -1.60 -4.72 -1.47", "Mo 0.11 -3.94 0.15", "Mo -2.66 -0.39 -0.21", "S 0.53 -2.28 1.93", "S -0.22 -1.74 -0.79", "Mo 1.91 -1.10 0.18", "S 3.56 -2.02 1.61", "S 3.37 -1.97 -1.50", "Mo -5.19 -1.17 -0.05", "S -3.47 -2.01 1.46", "S -3.55 -2.06 -1.64", "S -4.85 0.88 1.38", "S -4.84 0.84 -1.54", "Mo -3.29 2.20 -0.07", "S -1.75 1.40 1.58", "S -1.63 1.30 -1.59"]}, "run_times": ["relaxation with r²SCAN+rVV10 in our DFT code (3 atoms): 6 s on 8 vCPUs (AMD EPYC).", "starting structures, relaxed by the learned potential PET-MAD-S 1.6 (81 atoms): 59 s on 4 vCPUs (AMD EPYC).", "r²SCAN+rVV10 relaxations in our DFT code, with searches for lower electronic states, 8 runs (81 to 82 atoms): 165 to 824 s each on 16 vCPUs (AMD EPYC, Intel Xeon).", "a search for resting places and paths, by the learned potential PET-MAD-S 1.6 (82 atoms): 1,018 s on 8 vCPUs (Intel Xeon).", "r²SCAN+rVV10 climbing elastic band in our DFT code, with a search for lower electronic states at its top, 2 runs (82 atoms): 745 to 829 s each on 16 vCPUs (AMD EPYC).", "single points in our DFT code, with searches for lower electronic states, by r²SCAN+rVV10, rev-vdW-DF2, RPBE, 4 runs (1 to 82 atoms): 60 to 675 s each on 16 vCPUs (AMD EPYC).", "HSE06+rVV10 single point in our DFT code, started from r²SCAN+rVV10's, with searches for lower electronic states, 4 runs (1 to 82 atoms): 14 to 57 s each on one H200.", "single points in our DFT code, with searches for lower electronic states, by r²SCAN+rVV10 (81 atoms): 184 s on 16 vCPUs (AMD EPYC).", "r²SCAN+rVV10 relaxation of the solid metal in our DFT code (1 atoms): 10 s on 8 vCPUs (AMD EPYC)."]}